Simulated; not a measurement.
{"formula": "Ba2CuTeO6", "space_group": "P-1", "property": "the band gap in LAK, TASK, mTASK or HLE17, semilocal stand-ins for a hybrid", "method": {"name": "a meta-GGA made for gaps, starting from the crystal as relaxed in r²SCAN", "program": "VASP 6.6.1", "settings": {"functional": "TASK"}, "run_in": "TASK", "in_general": "Each meta-GGA is self-consistent on the ground state's structure and magnetic order, without spin–orbit coupling. Against measured gaps, our mean signed errors for s–p semiconductors and for insulators over 4.5 eV were: TASK +0.1 and −0.5 eV, mTASK +0.4 and +0.5, LAK −0.2 and −2.4, HLE17 −0.3 and −1.7, and r²SCAN −0.6 and −2.5. All were low for oxides with empty d shells, and TASK averaged −0.7 in oxides and fluorides. VASP gives the levels, and our own scripts find the band edges. Any check in GPAW calls Libxc through a wrapper of our own for LAK and HLE17, and makes some of its PAW files afresh."}, "structure": {"cell": {"a": 5.722, "b": 5.878, "c": 10.138, "alpha": 74.19, "beta": 88.72, "gamma": 61.06}, "sites": [["Ba", "2i", 0.1278, 0.7388, 0.3772], ["Ba", "2i", 0.2929, 0.4345, 0.8517], ["Cu", "2i", 0.3962, 0.1837, 0.2152], ["Te", "1a", 0, 0, 0], ["Te", "1f", 0.5, 0, 0.5], ["O", "2i", 0.1547, 0.6386, 0.1251], ["O", "2i", 0.1622, 0.0957, 0.1268], ["O", "2i", 0.1665, 0.1998, 0.3757], ["O", "2i", 0.328, 0.8826, 0.9105], ["O", "2i", 0.3709, 0.2756, 0.5931], ["O", "2i", 0.3798, 0.7963, 0.6418]], "relaxed_in": "r²SCAN", "starting_structure": "a calculated one from the Open Quantum Materials Database"}, "values": {"band_gap_in_TASK_in_eV": 1.18, "excess_of_the_least_direct_gap_over_the_band_gap_in_TASK_in_eV": 0.04}, "notes_on_the_results": {"notes": ["Band gap in TASK, by VASP, on the structure and in the magnetic order that r²SCAN gave: 1.18 eV, indirect. The least direct gap is 1.22 eV. That is in the zone of the magnetic cell, which is twice as large as the crystal's primitive cell and folds its bands.", "Band gap in r²SCAN itself, by our DFT code in the ground state: 1.19 eV, indirect.", "Moments within atomic spheres in TASK: Cu 0.66 μB (r²SCAN has 0.64)."]}, "run_times": {"this_calculation": ["VASP, TASK ground state and band-edge search, including its r²SCAN start (40 atoms, 16 k-points, spin-polarised): 3.1 h on 16 vCPUs (AMD EPYC)."]}}